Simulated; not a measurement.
{"formula": "Zr5Si4", "space_group": "P4_12_12", "property": "dilute substitutional solute", "of": {"solute": "Ru"}, "method": {"name": "r²SCAN supercell, relaxed in a fixed cell and corrected for its strain", "program": "dft", "known_error": "In pure non-magnetic metals, plain r²SCAN missed 22 measured heats of solution by 0.13 eV on average and up to 0.5, 32 changes of volume by 0.6 Å³ and up to 3.8, with transition metals' the worst, and 18 bindings with a vacancy by 0.07 eV and up to 0.2, and all three heats at saturation were 0.3 to 0.7 eV too high; no compound was checked."}, "notes": ["One atom of Ru took the place of one of Zr or Si in a supercell of 72 atoms that repeats every 10.1 Å, and the atoms were relaxed in the fixed cell. Each of five unlike sites was calculated.", "An element's sites are numbered in the order in which the structure lists them."], "structure": {"cell": {"a": 7.14, "c": 13.063}, "sites": [["Zr", "4a", 0.1758, 0.1758, 0], ["Zr", "8b", 0.0009, 0.6485, 0.714], ["Zr", "8b", 0.0012, 0.855, 0.1233], ["Si", "8b", 0.052, 0.3, 0.8116], ["Si", "8b", 0.1479, 0.7951, 0.9279]], "relaxed_in": "r²SCAN", "starting_structure": "a calculated one from the Materials Project"}, "values": {"replaces": "Zr", "site": ["Zr", "4a", 0.1758, 0.1758, 0], "heat_of_solution_from_its_element_eV": -0.01, "chemical_potential_of_the_replaced_atom_for_that_heat_from_its_element_eV": -0.72, "heat_of_solution_at_saturation_eV": 1.0, "change_of_volume_Å3_per_solute_atom": -13.0}, "ground_state": {"method": "r²SCAN", "program": "dft", "energy_above_hull_meV_per_atom": 0, "magnetic_order": "none"}, "notes_on_the_results": {"notes": ["Its heat of solution on Zr1 is −0.01 eV, counted from hcp Ru (space group P6_3/mmc). That is for the growth of the host that favours the solute most, with a chemical potential, counted from the element at 0 K, of −0.72 eV for Zr, in equilibrium with solid ZrSi from the Materials Project and solid Zr₃Si₂ from the Materials Project. The heat would be 0.10 eV on Zr3, 0.69 eV on Si2, 0.93 eV on Si1 and 2.01 eV on Zr2, in the growth that favours each. At saturation the heat on Zr1 is 1.00 eV, with chemical potentials, counted from the elements at 0 K, of −1.01 eV for Ru and −0.72 eV for Zr, in equilibrium with solid ZrSi from the Materials Project, solid Zr₃Si₂ from the Materials Project and solid ZrRuSi from the Materials Project. The higher the heat at saturation, the less dissolves.", "With the Ru on Zr1, relaxing moves the nearest atoms: 6 Si by up to 0.11 Å inwards; 6 Zr by 0.02 Å inwards on average. The Ru ends 0.06 Å off the site, and as nearest neighbours has 6 Si at 2.66 to 2.92 Å and 6 Zr at 3.06 to 3.30 Å. By the cell's stress and the host's bulk modulus, each atom of Ru would shrink the crystal by 13.0 Å³, or 70% of a mean atom's volume. For the fixed cell's strain, 0.04 eV has been taken off its energy there. For a large misfit, larger cells changed the heats by up to 0.2 eV in our three tests, and may change them by more. The Ru has next to no moment.", "On Zr3 the Ru would change the volume by −12.7 Å³, and has 6 Si at 2.57 to 2.67 Å and 2 Zr at 3.00 Å. On Si2 it would change the volume by +1.8 Å³, and has 8 Zr at 2.51 to 3.13 Å and 1 Si at 2.58 Å. On Si1 it would change the volume by +2.9 Å³, and has 1 Si at 2.55 Å and 7 Zr at 2.65 to 2.84 Å. On Zr2 it would change the volume by −5.2 Å³, ends 0.53 Å off the site, and has 5 Si at 2.52 to 2.90 Å and 2 Zr at 2.99 Å.", "No site between the atoms was calculated. Each cell was relaxed again after the Ru had been pushed 0.3 Å off its place, so that no symmetry could hold it. That gained no more than 0.02 eV. A lower form may still have been missed. Zero-point motion and the entropy of vibrations are left out."]}, "run_times": {"this_property": ["Choice of a supercell: 2 s on 16 vCPUs (AMD EPYC).", "r²SCAN single point, 3 runs (36 atoms, 192 k-points): 95 s to 2.1 min each on 4 vCPUs (Intel Xeon 6975P-C), summing to 5.6 min.", "r²SCAN single point, 10 runs (72 atoms): from 1.9 min (18 k-points, spin-polarised) to 4.2 min (96 k-points) on 16 vCPUs (AMD EPYC), summing to 28 min.", "r²SCAN relaxation in a fixed cell, 15 runs (72 atoms, 18 k-points): from 38 s (4 steps) to 1.9 min (8 steps) on 16 vCPUs (AMD EPYC), summing to 19 min.", "Together these used 13 vCPU-hours.", "Its runs, timed or not, include those on the perfect crystal, but not any shared ones behind its elements' energies and its competing phases."]}}